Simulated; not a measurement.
{"formula": "ZnCrO(PO4)", "space_group": "C2/c", "property": "band gap and magnetic moments under pressure", "method": {"name": "r²SCAN+U (U = 1 eV on Cr), from cells of slightly less and more volume with the shape and atoms relaxed, at 0 K", "program": "dft", "known_error": "In our tests of r²SCAN on nine mostly stiff crystals without moments, the gap's dE/d ln V was on average 1.0 eV from the measured one and its dE/dP 7 meV per GPa, though a soft crystal's error per GPa can be many times that, and those tests say nothing of a magnet's slopes."}, "notes": ["The remaining notes are on the crystal's structure and ground state.", "In our tests on oxides, the gap in r²SCAN with a U missed measured ones by 0.5 eV on average, and was about as often too wide as too narrow.", "r²SCAN+U can choose the wrong magnetic order, or give one to a crystal that really has none."], "caution": "Some of these results are doubtful; see the notes after them.", "structure": {"cell": {"a": 7.211, "b": 7.954, "c": 7.12, "beta": 118.22}, "sites": [["Zn", "4e", 0, 0.3135, 0.25], ["Cr", "4a", 0, 0, 0], ["P", "4e", 0, 0.6479, 0.25], ["O", "4e", 0, 0.0842, 0.25], ["O", "8f", 0.0272, 0.2445, 0.5864], ["O", "8f", 0.1836, 0.4806, 0.8592]], "relaxed_in": "r²SCAN+U (U = 1 eV on Cr)", "starting_structure": "a calculated one from the Materials Project"}, "values": {"gap_slope_with_pressure_meV_per_GPa": 26.8, "gap_slope_with_log_volume_eV": -3.64, "least_direct_gap_slope_with_log_volume_eV": -3.69, "log_moment_slope_with_log_volume": 0.17, "hydrostatic_bulk_modulus_GPa": 136}, "ground_state": {"method": "r²SCAN+U", "program": "dft", "energy_above_hull_meV_per_atom": 54, "band_gap_eV": 2.64, "magnetic_order": "antiferromagnetic"}, "notes_on_the_results": {"notes": ["With 2% less and more volume (steps of 0.02 in ln V), and the shape and atoms relaxed, in the same magnetic order, the pressure changes by +2.75 and −2.68 GPa, which is a bulk modulus of 136 GPa. Each 1% of volume changes a by 0.60%, b by 0.12% and c by 0.41%, and the angles too.", "The r²SCAN+U gap changes by +73 meV when squeezed and by −72 meV when stretched, so dE/d ln V is −3.64 eV and dE/dP is 26.8 meV per GPa.", "The least direct gap changes by +75 meV when squeezed and by −72 meV when stretched, so its dE/d ln V is −3.69 eV and its dE/dP is 27.2 meV per GPa.", "The integral of the spin density's size, which is 0.38 μB per atom, changes by −0.33% when squeezed and by +0.35% when stretched, so d ln m/d ln V is 0.17.", "Its elastic constants didn't settle whether the structure is mechanically stable, and these results are for it with its symmetry kept.", "The remaining notes are on the crystal's structure and ground state.", "The crystal's relaxation began in space group Cc with 16 atoms in the primitive cell, and ended within 0.03 Å of the higher symmetry of space group C2/c."]}, "run_times": {"this_property": ["r²SCAN+U relaxation in a fixed cell, 9 runs (32 atoms, 120 k-points, spin-polarised): from 43 s (1 step) to 1.7 min (5 steps) on 16 vCPUs (AMD EPYC), summing to 12 min.", "r²SCAN+U single point with band energies, 3 runs (32 atoms, 120 k-points, spin-polarised): from 49 s to 57 s (both of those: bands at 39 k-points) on 16 vCPUs (AMD EPYC), summing to 2.7 min.", "Together these used 3.9 vCPU-hours."]}}